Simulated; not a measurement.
{"formula": "CaIrP", "space_group": "Pmc2_1", "property": "plasma frequency and Fermi velocity", "method": {"name": "r²SCAN", "program": "The DFT code and BoltzTraP2 26.3.1", "known_error": "In our tests on 28 metals, its plasma frequencies missed the measured ones by 13% in the median and were mostly too high, most of all in the magnets Fe and FeSn, at 1.7 and 2.6 times the measured."}, "notes": ["BoltzTraP2 interpolated the bands from 400 irreducible k-points. The sums over the Fermi surface are at 300 K, without spin–orbit coupling. The plasma frequency is Drude's, unscreened. All electrons are taken to have one mean free path λ, which isn't calculated. Correlations that make electrons heavier are left out."], "values": {"plasma_frequency_eV": 3.04, "rms_fermi_velocity_1e5_m_per_s": 3.83, "resistivity_times_mean_free_path_1e-16_ohm_m2": 21.6, "lowest_plasma_frequency_eV": 1.8, "highest_plasma_frequency_eV": 3.87, "resistivity_times_mean_free_path_along_best_axis_1e-16_ohm_m2": 14.9, "resistivity_times_mean_free_path_along_worst_axis_1e-16_ohm_m2": 45.4}, "structure": {"cell": {"a": 4.406, "b": 8.091, "c": 6.523}, "sites": [["Ca", "2a", 0, 0.0944, 0], ["Ca", "2a", 0, 0.3705, 0.4496], ["Ir", "2b", 0.5, 0.1537, 0.6878], ["Ir", "2b", 0.5, 0.3396, 0.0846], ["P", "2b", 0.5, 0.1202, 0.3277], ["P", "2b", 0.5, 0.4224, 0.7576]], "relaxed_in": "r²SCAN", "starting_structure": "a calculated one from the Alexandria database"}, "ground_state": {"method": "r²SCAN", "program": "dft", "energy_above_hull_meV_per_atom": 60, "magnetic_order": "none"}, "notes_on_the_results": {"notes": ["The plasma frequency is 3.87 eV along b, 3.10 along c and 1.80 along a, with a root mean square of 3.04. On their own k-mesh, these sums have 0.47 states per eV and atom at the Fermi level.", "The resistivity times λ is 14.9 × 10⁻¹⁶ Ω m² along b, 20.2 along c and 45.4 along a, with a harmonic mean of 21.6.", "The remaining notes are on the crystal's structure and ground state.", "The crystal lies 60 meV per atom above another structure of this formula, one built by analogy with a form of SrIrP, in space group P2_13."]}, "run_times": {"this_property": ["r²SCAN single point with band energies, 5 runs (12 atoms, 200 k-points): from 8 s (bands at 168 k-points) to 39 s (bands at 320 k-points) on 16 vCPUs, summing to 92 s.", "BoltzTraP2, band interpolation and Boltzmann transport, 3 runs (12 atoms, 5 bands): from 2 s (69 irreducible k-points) to 3 s (400 irreducible k-points) on 4 vCPUs (AMD EPYC), summing to 7 s.", "Together these used 25 vCPU-minutes."]}}